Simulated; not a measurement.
{"formula": "K3SbO4", "space_group": "P2/c", "property": "band gap", "method": {"name": "HSE06, without phonons or spin–orbit coupling, but for the values that name the coupling", "program": "dft", "known_error": "In our tests on 31 oxides and halides of Zn, Cd, Ga, In, Ge, Sn or Sb, HSE06's gap was nearly always narrower than the measured one, by 0.55 eV on average."}, "notes": ["HSE06's band edges were sought on its k-mesh, at points where the ground state's bands lie at or near their edges, and where its own levels pointed to a narrower gap. So a place that symmetry doesn't fix is usually taken from those bands, and is only rough.", "The change that spin–orbit coupling makes to the gap is from HSE06 made self-consistent with it.", "Coordinates of k are in the reciprocal axes of the conventional cell.", "The remaining notes are on the crystal's structure and ground state.", "A real form can lie above another if it is made at high pressure or temperature. DFT can also misrank two forms, as r²SCAN puts rutile above anatase, and hcp Co above bcc."], "caution": "The crystal's structure or ground state is in some doubt; see the notes after the results.", "values": {"band_gap_eV": 3.72, "gap_type": "indirect", "valence_top_at": "near k = (0.29, 0.5, 0.21)", "conduction_bottom_at": "Γ", "least_direct_gap_eV": 3.86, "least_direct_gap_at": "Γ", "band_gap_with_spin_orbit_eV": 3.73, "least_direct_gap_with_spin_orbit_eV": 3.86}, "structure": {"cell": {"a": 6.543, "b": 7.357, "c": 5.671, "beta": 108.36}, "sites": [["K", "2e", 0, 0.1058, 0.25], ["K", "2e", 0, 0.6173, 0.25], ["K", "2f", 0.5, 0.3904, 0.25], ["Sb", "2f", 0.5, 0.8863, 0.25], ["O", "4g", 0.2914, 0.2958, 0.5705], ["O", "4g", 0.3322, 0.0877, 0.0071]], "relaxed_in": "r²SCAN", "starting_structure": "a calculated one from the Materials Project"}, "ground_state": {"method": "r²SCAN", "program": "dft", "energy_above_hull_meV_per_atom": 37, "band_gap_eV": 2.68, "band_gap_with_spin_orbit_eV": 2.69, "magnetic_order": "none"}, "notes_on_the_results": {"notes": ["The remaining notes are on the crystal's structure and ground state.", "The crystal lies 37 meV per atom above another structure of this formula, one built by analogy with a form of K₃BiO₄, in space group P-1."]}, "run_times": {"this_property": ["HSE06 single point with band energies, 2 runs (16 atoms): 16 s (20 k-points, bands at 1 k-point) and 39 s (40 k-points, bands at 5 k-points) on 16 vCPUs (AMD EPYC).", "HSE06+SOC single point with band energies (16 atoms, 20 k-points, bands at 1 k-point): 93 s on 16 vCPUs (AMD EPYC).", "Together these used 39 vCPU-minutes."]}}